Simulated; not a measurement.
{"material": "amorphous C₇₅H₁₅Si₁₀ at 2.399 g/cm³", "nominal_atomic_percent": {"C": 75.0, "H": 15.0, "Si": 10.0}, "how_its_cells_were_made": "Learned potentials (NEPs) cooled 6 melts of about 111 atoms (starting temperature 4000 K) at 140 K/ps, at the stated density. Of several coolings of each, the amorphous one of lowest energy was annealed by the learned potential PET-MAD. The amorphous ones were 4 from NEP89. VASP, in r²SCAN+rVV10 without spin, then relaxed each glass's atoms at 0 K. Springs hindered gas molecules from forming while it was hot. The density is an input. So fast a quench leaves far more dangling bonds than a real film has, and the composition may really crystallise or unmix.", "cell": "Number 2 of 4. One cell's values scatter about the glass's.", "atoms_in_the_cell": {"C": 82, "H": 16, "Si": 11}, "structure": {"method": "A learned potential's quench, last relaxed in r²SCAN+rVV10 by our DFT code.", "cubic_cell_side_angstrom": 9.679, "positions_angstrom": {"C": [[9.03, 4.52, 7.57], [5.54, 9.3, 4.86], [8.28, 6.1, 9.12], [6.8, 3.69, 3.65], [0.44, 3.33, 5.06], [2.98, 1.34, 0.24], [3.55, 3.89, 7.06], [5.24, 2.45, 8.75], [0.08, 4.12, 2.84], [6.71, 4.15, 5.19], [5.97, 3.28, 7.74], [3.83, 2.61, 0.98], [1.05, 8.63, 4.26], [4.24, 4.91, 0.01], [9.47, 3.05, 3.84], [4.5, 6.42, 4.5], [2.2, 6.58, 0.51], [7.21, 1.42, 2.1], [7.73, 0.21, 6.7], [4.28, 5.17, 5.23], [1.2, 4.97, 3.44], [6.44, 4.57, 8.32], [4.91, 3.7, 6.81], [4.08, 3.41, 9.42], [2.89, 3.4, 8.36], [0.37, 0.2, 6.07], [5.1, 2.73, 1.87], [2.65, 1.83, 8.45], [0.64, 7.7, 3.26], [1.65, 0.24, 6.69], [0.84, 6.88, 0.33], [6.15, 1.9, 1.36], [1.86, 8.02, 5.25], [0.06, 8.07, 0.79], [1.73, 6.67, 5.0], [5.33, 4.38, 5.65], [8.02, 0.4, 1.59], [5.16, 5.13, 2.49], [1.25, 4.45, 4.87], [3.17, 4.85, 6.06], [7.04, 0.74, 9.09], [2.48, 2.13, 1.41], [8.78, 9.41, 2.56], [9.11, 0.28, 7.18], [4.68, 7.6, 9.56], [4.38, 9.23, 7.88], [2.39, 1.34, 2.73], [7.89, 4.71, 8.64], [8.59, 5.64, 6.5], [3.08, 9.65, 2.75], [3.19, 9.55, 0.37], [9.59, 8.33, 2.17], [1.54, 1.17, 7.73], [5.46, 5.45, 8.82], [5.53, 3.76, 2.75], [0.58, 4.91, 8.52], [6.14, 7.52, 7.48], [5.52, 6.35, 3.37], [2.92, 8.88, 1.55], [3.02, 7.37, 1.52], [5.36, 7.56, 2.38], [1.86, 5.43, 5.81], [1.07, 6.45, 3.75], [5.81, 8.95, 7.66], [9.01, 8.8, 9.5], [2.49, 8.81, 6.29], [3.67, 8.45, 6.81], [5.46, 6.85, 8.65], [1.94, 4.54, 8.79], [4.47, 7.02, 1.24], [0.1, 1.51, 7.88], [8.01, 0.05, 0.23], [2.74, 5.43, 9.55], [9.24, 8.6, 8.03], [7.53, 5.36, 5.52], [4.66, 5.54, 1.3], [0.07, 5.99, 9.26], [6.82, 0.21, 7.73], [4.01, 8.77, 9.2], [8.62, 0.21, 3.96], [0.15, 9.61, 4.74], [6.13, 1.64, 9.65]], "H": [[7.77, 6.47, 0.32], [2.14, 4.78, 2.88], [3.56, 6.82, 4.11], [0.23, 3.78, 1.81], [1.33, 5.55, 6.75], [1.62, 2.77, 1.24], [7.58, 4.96, 1.39], [4.36, 2.05, 4.4], [2.71, 1.96, 3.56], [9.42, 6.07, 5.93], [9.5, 1.75, 8.91], [6.34, 7.83, 1.96], [8.07, 3.96, 9.43], [1.32, 1.14, 2.88], [0.56, 8.16, 7.9], [2.74, 7.0, 2.51]], "Si": [[8.01, 7.16, 7.6], [9.25, 2.89, 6.67], [7.0, 2.52, 6.23], [5.11, 1.35, 5.46], [4.23, 1.36, 7.58], [8.02, 4.91, 2.79], [5.02, 7.66, 5.87], [7.88, 2.06, 3.67], [4.68, 9.07, 3.29], [7.3, 6.62, 4.18], [7.37, 9.01, 5.03]]}}, "density": {"method": "It's an input.", "g_per_cm3": 2.4}, "pressure": {"method": "The static pressure at that density, in r²SCAN+rVV10 by our DFT code.", "known_error": "It was within 1.5 GPa of VASP's in 19 films. It depends on the quench, and isn't a prediction of a deposited film's stress.", "gpa": 3.7}, "thermal_conductivity": {"method": "Calculated by the harmonic theory of Allen and Feldman, in r²SCAN+rVV10 without spin, by our plane-wave PAW DFT code. That relaxed the cell's atoms again at its volume, to 0.003 eV/Å, and found its force constants by perturbation theory, at 500 eV and the k-point (¼, ¼, ¼). They were interpolated to 4×4×4 wavevectors. The long-ranged forces of the Born charges are left out in this cell, where the filled and empty levels at that k-point, which may be a defect's, lie within 0.5 eV, and the levels there are smeared by 0.05 eV. A mode's diffusivity sums its couplings to the others by the heat flux, and we gave that sum's delta function a Gaussian's standard deviation of 2.5 meV, which is four spacings of the lower half of the modes. The modes have Bose–Einstein statistics, and the structure is frozen at every temperature. Anharmonicity, the long free paths of sound waves, any electrons' heat and a film's interfaces are left out.", "known_error": "It failed its check, and can read far too low. For 17 films of silicon nitride, silicon and carbon at room temperature, it gave a median 0.7 of the measured value, and 0.4 to 1.0 for eight in ten. It told them apart no better than one constant does. Hydrogenated silicon came out at a third of the measured value, and a bulk diamond-like carbon at under a tenth. Three carbon films read 0.8 to 1.5 at room temperature, and 0.4 to 0.9 at 100 K.", "cautions": ["Some of these results are doubtful; see the notes after them."], "at_300_k_w_per_m_k": 1.19, "along_x_y_and_z_at_300_k_w_per_m_k": [1.15, 1.2, 1.22], "by_temperature_w_per_m_k": {"100 K": 0.361, "150 K": 0.613, "200 K": 0.841, "250 K": 1.03, "300 K": 1.19, "400 K": 1.42, "500 K": 1.57, "600 K": 1.67}, "notes_on_the_results": {"cautions": ["In this cell, halving or doubling the Gaussian changes the value at 100 K by 17%."]}}, "notes_on_the_results": {"remarks": ["2 of the 6 melts ended with crystallites or stacked layers, and are left out."]}, "run_times": ["r²SCAN+rVV10 relaxation, perturbation theory and Allen–Feldman sums in our DFT code (109 atoms): 372 s on 16 vCPUs (AMD EPYC)."]}